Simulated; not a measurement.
{"material": "amorphous Si₇₁Ba₂₉ oxide", "family": "silicate glasses and oxynitrides", "design": {"base": "Si", "second": "Ba", "second_percent": 29, "third": null, "third_percent": 0, "fourth": null, "fourth_percent": 0, "nitrogen": 0}, "nominal_atomic_percent": {"Ba": 10.7, "O": 63.1, "Si": 26.2}, "method": "One cell of this glass, which learned potentials quenched from the melt and DFT then relaxed. One cell's values scatter about the glass's. Springs kept the hot anions from pairing. So fast a quench leaves more disorder than a real glass has, and the composition may really crystallise or unmix. VASP then calculated the cells in r²SCAN+rVV10 at one k-point, without spin. A cell counts as relaxed if no force is over 0.15 eV/Å. A learned potential proposes how the ions follow a strain or a field, and directions in which it slides are pinned. That can leave one cell's modulus a fifth too high. The moduli are Voigt's averages, an upper bound. Neighbours are counted within 1.32 times the cation's usual distance to its three nearest anions, and their means are over the cations. The mean bond length averages each kind of bond's median. The formation energy is from the elements' crystals and molecules, whose runs had their own cutoff and k-meshes, with no correction. The electrons' responses are plain r²SCAN's. The spectrum is of independent electrons on a finer mesh, with the empty bands raised by HSE06's shift. Tauc's line is fitted where α is 30,000 to 200,000 per cm, and no gap is given where it ends well below the cells' lowest transitions. The index is at 633 nm, from ε∞ in a finite field, with that spectrum's dispersion.", "check_against_measurements": {"summary": "Against measurements on dense films and bulk glasses of oxides and oxynitrides, this method's mean error, and its root-mean-square error in a change, were: density 1% low and 5% (45 cases); Young's modulus 18% low and 21% (29 cases); index 1% high and 3% (34 cases); dielectric constant κ 3% low and 37% (76 cases); Tauc gap 13% low and 23% (31 cases, and 1 with no value). Over amorphous materials of all sorts, they were 1% high and 2% for 50 bond lengths, and 1% high and 13% for 53 coordination numbers. No formation energy or thermal conductivity was compared.", "properties": {"density": {"bar": "met", "least_change_taken_as_resolved": "12%"}, "Young's modulus": {"bar": "missed, with an error in a change of 21% (23% among films), against a bar of 11% and 64% for predicting no change", "least_change_taken_as_resolved": "26%"}, "refractive index": {"bar": "missed, with an error in a change of 4.1% among films, against a bar of 3.5% and 19% for predicting no change", "least_change_taken_as_resolved": "7%"}, "dielectric constant κ": {"bar": "missed, with an error in a change of 37% (45% among films), against a bar of 15% and 90% for predicting no change", "least_change_taken_as_resolved": "45%"}, "Tauc gap": {"bar": "missed, with an error in a change of 23%, against a bar of 9% and 39% for predicting no change", "least_change_taken_as_resolved": "26%"}, "mean bond length": {"bar": "missed, with an error in a change of 2.7% among films, against a bar of 2% and 22% for predicting no change", "least_change_taken_as_resolved": "4%"}, "mean coordination number": {"bar": "missed, with an error in a change of 13% (15% among films), against a bar of 10% and 69% for predicting no change", "least_change_taken_as_resolved": "17%"}}}, "atoms_in_the_cell": {"Ba": 11, "O": 63, "Si": 26}, "density_g_per_cm3": 3.449, "youngs_modulus_gpa": 40.926, "mean_coordination": 4.973, "mean_bond_length_angstrom": 2.152, "formation_energy_ev_per_atom": -3.11, "static_dielectric_constant": 8.025, "refractive_index": 1.595, "tauc_gap_ev": 6.276, "bulk_modulus_gpa": 35.374, "shear_modulus_gpa": 15.654, "electronic_dielectric_constant": 2.507, "hse06_gap_between_levels_at_gamma_ev": 5.588, "failures": [], "structure_from_the_learned_potential": {"cubic_cell_side_angstrom": 11.646, "positions_angstrom": {"Ba": [[0.437, 3.286, 11.236], [9.363, 0.756, 4.206], [5.513, 0.387, 4.377], [11.373, 4.484, 7.184], [7.032, 7.736, 2.516], [7.215, 3.453, 6.654], [3.86, 8.695, 5.527], [10.506, 8.858, 8.178], [1.065, 10.031, 2.826], [3.011, 6.414, 1.474], [6.81, 3.351, 11.308]], "O": [[2.971, 3.801, 1.371], [9.406, 8.734, 1.318], [0.36, 0.26, 6.851], [5.067, 5.373, 8.73], [0.913, 10.031, 10.756], [3.337, 2.103, 3.47], [11.547, 2.35, 8.56], [3.498, 6.698, 10.352], [3.758, 4.647, 3.782], [7.972, 7.366, 11.335], [4.716, 2.791, 6.15], [10.404, 10.978, 2.338], [2.063, 2.754, 5.817], [4.827, 8.379, 1.281], [1.104, 7.401, 9.37], [7.378, 2.37, 3.825], [0.164, 5.193, 4.376], [1.44, 9.749, 5.61], [6.667, 2.335, 8.958], [5.917, 7.569, 9.739], [8.047, 11.11, 1.136], [0.306, 0.846, 11.568], [10.76, 7.248, 5.805], [7.801, 4.479, 2.147], [7.353, 0.871, 6.14], [11.27, 5.269, 9.545], [9.537, 6.488, 3.942], [6.042, 9.741, 5.934], [8.684, 10.282, 6.466], [1.755, 0.46, 4.665], [3.102, 2.053, 8.181], [4.756, 5.84, 6.099], [11.074, 11.411, 9.169], [2.983, 11.377, 7.007], [0.482, 7.621, 3.351], [9.317, 3.74, 0.113], [5.444, 3.257, 2.308], [5.51, 10.968, 1.295], [8.841, 5.521, 6.493], [9.61, 6.152, 1.253], [8.305, 8.546, 8.98], [10.444, 3.943, 2.46], [5.036, 0.224, 8.594], [8.024, 7.92, 5.554], [3.723, 10.122, 3.023], [10.091, 10.543, 11.313], [10.309, 3.088, 5.04], [7.603, 11.47, 8.636], [6.465, 0.599, 10.871], [3.125, 10.228, 0.407], [9.615, 0.936, 7.336], [0.776, 2.719, 3.528], [2.72, 0.023, 9.745], [10.62, 7.546, 10.821], [6.349, 4.811, 4.271], [3.246, 7.107, 7.809], [5.517, 5.461, 11.44], [7.711, 10.061, 3.961], [6.804, 9.658, 10.959], [2.932, 4.499, 7.41], [4.866, 6.995, 3.796], [3.069, 9.155, 9.531], [0.981, 6.005, 0.073]], "Si": [[7.552, 9.512, 5.46], [9.472, 7.445, 0.303], [1.604, 11.238, 6.088], [3.472, 0.497, 8.388], [3.824, 3.443, 2.628], [11.441, 11.259, 10.77], [6.433, 0.791, 9.215], [4.026, 5.676, 7.533], [3.323, 2.982, 6.856], [6.721, 10.969, 0.211], [5.091, 6.254, 10.164], [2.497, 10.287, 10.565], [9.52, 10.386, 1.173], [8.24, 0.059, 7.174], [2.695, 7.61, 9.287], [9.322, 4.557, 1.457], [7.295, 8.322, 10.147], [4.909, 5.573, 4.482], [9.137, 6.742, 5.554], [11.097, 0.945, 8.038], [1.971, 2.046, 4.365], [11.175, 3.745, 3.897], [6.805, 3.672, 3.162], [0.182, 6.453, 10.436], [11.186, 6.723, 4.22], [4.309, 9.852, 1.545]]}}, "structure_relaxed_by_dft": {"cubic_cell_side_angstrom": 11.608, "positions_angstrom": {"Ba": [[0.439, 3.281, 11.203], [9.354, 0.742, 4.204], [5.504, 0.364, 4.333], [11.369, 4.476, 7.161], [7.02, 7.676, 2.516], [7.238, 3.428, 6.601], [3.835, 8.667, 5.516], [10.489, 8.843, 8.147], [1.078, 10.003, 2.787], [2.985, 6.404, 1.487], [6.791, 3.355, 11.239]], "O": [[2.942, 3.796, 1.358], [9.351, 8.71, 1.322], [0.343, 0.28, 6.821], [5.045, 5.348, 8.739], [0.889, 9.986, 10.737], [3.325, 2.078, 3.442], [11.513, 2.362, 8.553], [3.469, 6.682, 10.337], [3.75, 4.621, 3.776], [7.936, 7.347, 11.273], [4.712, 2.785, 6.113], [10.379, 10.94, 2.345], [2.053, 2.733, 5.792], [4.844, 8.341, 1.256], [1.088, 7.379, 9.322], [7.369, 2.358, 3.804], [0.19, 5.169, 4.362], [1.386, 9.69, 5.616], [6.654, 2.33, 8.9], [5.869, 7.571, 9.705], [8.011, 11.106, 1.159], [0.302, 0.835, 11.568], [10.755, 7.225, 5.781], [7.774, 4.461, 2.113], [7.316, 0.848, 6.11], [11.189, 5.264, 9.515], [9.524, 6.464, 3.92], [6.029, 9.711, 5.906], [8.676, 10.246, 6.44], [1.754, 0.432, 4.645], [3.102, 2.049, 8.155], [4.767, 5.807, 6.092], [11.035, 11.384, 9.147], [2.957, 11.325, 6.992], [0.517, 7.591, 3.321], [9.302, 3.707, 0.098], [5.425, 3.244, 2.288], [5.473, 10.95, 1.292], [8.848, 5.496, 6.483], [9.577, 6.134, 1.232], [8.266, 8.526, 8.918], [10.404, 3.938, 2.459], [5.017, 0.202, 8.581], [8.008, 7.887, 5.535], [3.728, 10.05, 3.036], [10.027, 10.519, 11.281], [10.272, 3.081, 5.044], [7.58, 11.418, 8.614], [6.445, 0.62, 10.84], [3.098, 10.17, 0.428], [9.569, 0.961, 7.324], [0.761, 2.685, 3.507], [2.698, 0.032, 9.732], [10.582, 7.558, 10.779], [6.343, 4.805, 4.24], [3.24, 7.083, 7.785], [5.497, 5.47, 11.45], [7.71, 10.02, 3.933], [6.794, 9.648, 10.923], [2.92, 4.486, 7.384], [4.837, 6.98, 3.79], [3.046, 9.136, 9.497], [0.963, 6.004, 0.073]], "Si": [[7.54, 9.475, 5.437], [9.428, 7.433, 0.291], [1.577, 11.187, 6.073], [3.454, 0.49, 8.37], [3.806, 3.427, 2.607], [11.387, 11.224, 10.751], [6.414, 0.788, 9.182], [4.027, 5.651, 7.522], [3.319, 2.971, 6.824], [6.694, 10.953, 0.22], [5.067, 6.251, 10.163], [2.474, 10.255, 10.546], [9.472, 10.359, 1.188], [8.213, 0.055, 7.152], [2.681, 7.588, 9.257], [9.297, 4.539, 1.437], [7.26, 8.314, 10.094], [4.898, 5.554, 4.472], [9.128, 6.716, 5.535], [11.055, 0.961, 8.018], [1.963, 2.02, 4.342], [11.139, 3.728, 3.889], [6.788, 3.656, 3.135], [0.16, 6.446, 10.396], [11.176, 6.702, 4.199], [4.304, 9.802, 1.546]]}}, "run_times": ["melt and quench on the learned potential PET-MAD-S 1.6 (with VASP's single points, to correct its pressure), 6 runs (98 to 100 atoms): 3,159 to 8,072 s each on 4 vCPUs (AMD EPYC, Intel Xeon).", "r²SCAN+rVV10 relaxation in VASP, 6 runs (98 to 100 atoms): 352 to 907 s each on 16 vCPUs (AMD EPYC, Intel Xeon).", "r²SCAN response to a field in VASP, 4 runs (98 to 100 atoms): 1,068 to 2,280 s each on 16 vCPUs (AMD EPYC).", "r²SCAN+rVV10 force constants in VASP, 4 runs (98 to 100 atoms): 402 to 1,012 s each on 16 vCPUs (AMD EPYC, Intel Xeon).", "r²SCAN+rVV10 elastic constants in VASP, 6 runs (98 to 100 atoms): 745 to 1,351 s each on 16 vCPUs (AMD EPYC, Intel Xeon).", "HSE06 levels in VASP, 4 runs (98 to 100 atoms): 224 to 255 s each on 16 vCPUs (AMD EPYC).", "r²SCAN optical spectrum in VASP, 4 runs (98 to 100 atoms): 667 to 1,418 s each on 16 vCPUs (AMD EPYC)."]}